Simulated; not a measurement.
{"formula": "RbCdCo2Br8", "space_group": "R-3", "property": "magnetic ground state among collinear orders", "method": {"name": "r²SCAN+U+rVV10 (U = 2.3 eV on Co)", "program": "dft", "known_error": "On oxides and halides with a U in our tests, it told rightly whether a magnet has a net moment or is an antiferromagnet in 158 of 184, missed measured ordered moments by 0.3 μB on average, and gave an order to 10 of 11 that really have none. Its competing phases and elements may have used any of our builds. Put on one zero, their energies agreed within 0.13 meV per atom in nine of ten, but about one magnetic run in fifty ended in another state."}, "notes": ["The moments are spins alone, and a site's is that within a sphere whose radius is about 0.4 of its atom's shortest bond.", "A label such as Br1 counts that element's sites, in the structure's order."], "caution": "Some of these results are doubtful; see the notes after them.", "structure": {"cell": {"a": 6.651, "c": 27.951}, "sites": [["Rb", "3a", 0, 0, 0], ["Cd", "3b", 0, 0, 0.5], ["Co", "6c", 0, 0, 0.2492], ["Br", "6c", 0, 0, 0.3339], ["Br", "18f", -0.0033, 0.3157, 0.8904]], "relaxed_in": "r²SCAN+U+rVV10 (U = 2.3 eV on Co)", "starting_structure": "a calculated one from the Alexandria database"}, "values": {"magnetic_order": "antiferromagnetic", "kind_of_order_is_decided_in_this_method": true, "net_moment_μB_per_formula_unit": 0.0, "site_moments_μB": {"Co": [2.6, -2.6], "Br1": [0.11, -0.11], "Br2": [0.05, -0.05]}, "list_of_orders": [{"order": "the ground state's order (spins opposed in 2/3 of the Co–Co pairs at 6.00 Å and 1/3 at 6.07 Å)", "energy_meV_per_magnetic_atom": -7.0}, {"order": "spins opposed in 1/3 of the Co–Co pairs at 6.00 Å and 1/3 at 6.07 Å", "energy_meV_per_magnetic_atom": -4.1}, {"order": "spins opposed in all of the Co–Co pairs at 6.00 Å and none at 6.07 Å", "energy_meV_per_magnetic_atom": -4.0}, {"order": "spins opposed in 2/3 of the Co–Co pairs at 6.00 Å and 2/3 at 6.07 Å", "energy_meV_per_magnetic_atom": -1.8}, {"order": "parallel spins", "energy_meV_per_magnetic_atom": 0}]}, "ground_state": {"method": "r²SCAN+U+rVV10", "program": "dft", "energy_above_hull_meV_per_atom": 103}, "notes_on_the_results": {"notes": ["By their coarse meshes of k-points, the list's energies can be several meV off.", "Spins are opposed in 2/3 of the Co–Co pairs at 6.00 Å and in 1/3 at 6.07 Å. The spins form (101) layers 2.8 Å apart, two up and two down. With its spins parallel, the net moment is 6.77 μB per formula unit, which counts the spin outside the spheres too.", "This is the lowest state found from 11 collinear starts. The list's distances and energies, per Co, are from rougher runs with fewer k-points, on the structure relaxed from parallel spins. With the full k-points, and relaxed only where that promised a gain, this state lies 6.8 meV per Co below parallel spins. Relaxing this order promised next to no gain, so its structure is the one to which the parallel start relaxed. The list leaves out further states, from +1.1 up.", "The electrons with a U may settle in several states, and this is the lowest that a search found in this cell.", "The ground state's Fermi level lies about 0.1 eV below a gap of about 2.7 eV, with 2 holes between them for every 24 atoms.", "The crystal comes out as a metal with its U, which suits insulators: a U favours moments, and an order of charges or orbitals that would open a gap can be missed."]}}